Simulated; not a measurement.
{"material": "amorphous Sb₁₉Ge₈S₅₅Te₁₈", "nominal_atomic_percent": {"Ge": 8.0, "S": 55.0, "Sb": 19.0, "Te": 18.0}, "how_its_cells_were_made": "A learned potential (a NEP) cooled 6 melts of about 100 atoms (starting temperature 1200 K) at 0.7 K/ps, under 0.3 GPa, and another, PET-MAD, annealed them. VASP, in r²SCAN+rVV10 without spin, then relaxed each glass's atoms and volume at 0 K. The melts were cooled under a load, which was chosen to bring six trial glasses near their measured densities. So fast a quench leaves more disorder than a real glass has, and the composition may really crystallise or unmix.", "cells": 6, "density": {"method": "The volume that VASP's r²SCAN+rVV10 gave after the learned potential's quench.", "known_error": "It was about 4% under the measured density in 32 chalcogenide glasses and films.", "g_per_cm3": 3.97}, "thermal_conductivity": {"method": "Calculated by the harmonic theory of Allen and Feldman, in r²SCAN+rVV10 without spin, by our plane-wave PAW DFT code. That relaxed each cell's atoms again at its volume, to 0.003 eV/Å, and found its force constants by perturbation theory, at 300 eV and Γ. They were interpolated to 4×4×4 wavevectors, with the long-ranged forces of the Born charges. Those forces are left out in cells 1, 2, 5 and 6, where the filled and empty levels at that k-point, which may be a defect's, lie within 0.5 eV, and the levels there are smeared by 0.05 eV. A mode's diffusivity sums its couplings to the others by the heat flux, and we gave that sum's delta function a Gaussian's standard deviation of 0.45 to 0.47 meV, which is four spacings of the lower half of the modes. The modes have Bose–Einstein statistics, and the structure is frozen at every temperature. Anharmonicity, the long free paths of sound waves, any electrons' heat and a film's interfaces are left out.", "known_error": "It usually reads low, and it failed its check on changes. For about 35 chalcogenide glasses and films at room temperature, it gave a median of about 0.75 of the measured value, and 0.6 to 1.15 for eight in ten. Most bulk selenides read about 0.7, as did Ge₂Sb₂Te₅, the best-measured film, while one laboratory's films and two Te-rich glasses mostly read high. It followed the changes among bulk Ge–Ga–Se glasses, but among like tellurides it did worse than assuming none. Other temperatures are unchecked, and many such glasses soften or crystallise below 600 K.", "numerical_tests": "In tests on about ten chalcogenide cells, another k-point moved the value at 300 K by up to 4%, and the recommended 500 eV by about 1% at most. Leaving out the Born charges' forces lowered it by 2 to 6%. VASP's force constants, with our own sum, gave 7% more in one cell. Twice the atoms moved GeSe₂'s by −1 ± 3%.", "cautions": ["Some of these results are doubtful; see the notes after them."], "at_300_k_w_per_m_k": 0.165, "its_standard_error_over_the_cells": 0.003, "by_cell_at_300_k_w_per_m_k": {"1": 0.175, "2": 0.165, "3": 0.167, "4": 0.164, "5": 0.167, "6": 0.15}, "thermal_diffusivity_at_300_k_mm2_per_s": 0.125, "by_temperature_w_per_m_k": {"100 K": 0.143, "150 K": 0.154, "200 K": 0.16, "250 K": 0.163, "300 K": 0.165, "400 K": 0.167, "500 K": 0.168, "600 K": 0.168}, "notes_on_the_results": {"cautions": ["In cell 5, some interpolated modes away from Γ are imaginary, and are left out."]}}, "minimum_thermal_conductivity": {"method": "Cahill and Pohl's formula, for comparison, with the speeds of sound from Voigt's averages of VASP's r²SCAN+rVV10 elastic constants. For those a learned potential proposed how the ions follow a strain.", "known_error": "It reads high. For about 35 chalcogenides, the value at 300 K was a median 1.3 times the measured one, and 1.1 to 2.1 for eight in ten. Such cells' Young's moduli average about 14% under the measured ones, so the speeds are probably a little low.", "longitudinal_and_transverse_speeds_km_per_s": [2.46, 1.34], "at_300_k_w_per_m_k": 0.3, "at_high_temperature_w_per_m_k": 0.3}, "thermodynamics": {"method": "Our harmonic sums over the same r²SCAN+rVV10 modes of our DFT code, at constant volume.", "known_error": "They weren't checked against measurements. They leave out anharmonicity, expansion, the glass transition and the configurational entropy.", "heat_capacity_j_per_g_k": {"100 K": 0.223, "150 K": 0.274, "200 K": 0.303, "250 K": 0.32, "300 K": 0.331, "400 K": 0.342, "500 K": 0.348, "600 K": 0.351}, "vibrational_entropy_at_300_k_j_per_k_and_mole_of_atoms": 37.7, "zero_point_energy_mev_per_atom": 32.6}, "vibrations": {"method": "Our sums over the same harmonic r²SCAN+rVV10 modes and Allen–Feldman diffusivities of our DFT code, with the cells pooled. A participation ratio is 1 where all atoms share a mode's energy equally.", "known_error": "They weren't checked against measurements. In four cells of various glasses, VASP's wavenumbers agreed within about 5 cm⁻¹ (root mean square). So small a cell describes the lowest band poorly, and overstates a localised mode's participation ratio.", "columns": ["per cent of the modes", "their mean diffusivity in mm²/s", "per cent of the conductivity at 300 K", "their mean participation ratio at Γ", "per cent of the infrared intensity at Γ, by the Born charges of cells 3 and 4"], "by_wavenumber_per_cm": {"0 to 50": [14.5, 0.331, 41.5, 0.34, 1.9], "50 to 100": [21.6, 0.174, 32.3, 0.36, 5.9], "100 to 150": [16.9, 0.089, 12.6, 0.29, 8.6], "150 to 200": [11.4, 0.05, 4.7, 0.17, 12.8], "200 to 250": [3.4, 0.025, 0.7, 0.05, 9.9], "250 to 300": [9.7, 0.051, 3.7, 0.12, 28.5], "300 to 350": [11.9, 0.041, 3.4, 0.12, 16.8], "350 to 400": [7.1, 0.019, 0.9, 0.08, 10.6], "400 to 450": [2.8, 0.01, 0.2, 0.05, 4.9], "450 to 500": [0.4, 0.0, 0.0, 0.02, 0.1], "500 to 550": [0.1, 0.0, 0.0, 0.02, 0.0], "550 to 600": [0.1, 0.0, 0.0, 0.02, 0.0]}}, "run_times": ["r²SCAN+rVV10 relaxation, perturbation theory and Allen–Feldman sums in our DFT code, 4 runs (98 to 102 atoms): 572 to 895 s each on 16 vCPUs (AMD EPYC).", "r²SCAN+rVV10 relaxation, perturbation theory with a field and Allen–Feldman sums in our DFT code, 2 runs (98 to 102 atoms): 783 to 792 s each on 16 vCPUs (AMD EPYC)."]}